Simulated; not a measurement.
{"formula": "VO2", "space_group": "Pbca", "property": "lattice thermal conductivity", "of": {"temperature_K": 600}, "method": {"name": "the phonons' Boltzmann equation with three-phonon, four-phonon and isotope scattering but none by spins, and wave-like tunnelling between branches, on forces from r²SCAN+U", "program": "The DFT code, phono3py 4.13 and FourPhonon 1.3, with our own scripts for the force constants", "known_error": "In our test of r²SCAN near 300 K on 44 crystals that are bonded in three dimensions, it lay typically 13% above single crystals' measured values and 50% above polycrystals', and one in ten was off by a factor of 2. None of those was a metal or a magnet, or held hydrogen."}, "notes": ["The conductivity is a mean over directions, for the perfect lattice as it is at 0 K, whether or not that survives to this temperature.", "The forces are those of the ferromagnetic state that was calculated, at 0 K. Heat that the spins carry is left out, and so is their scattering of phonons. That scattering would lower the lattice's part, above all where the spins are disordered. In our test at 300 K, MnF₂, MnO and MnTe, and NiO and Fe₂O₃ with a U, came out at 0.7 to 1.4 times their measured conductivities, but Cr₂O₃ at 3.4 times.", "The strongest bonds set the cubic forces' share, which says little of a loosely held atom.", "The carriers' medians are weighted by the heat that each mode carries, and that of the free path needn't be the product of the other two. These medians follow whichever modes still carry the heat, so more scattering can raise them.", "Branches are counted from the lowest at each wavevector.", "The phonons' mesh has 245 wavevectors, and a listed mode's share of the heat is that of all its equivalent wavevectors together. The modes nearest Γ also stand for the longer waves that the mesh misses, so their shares, and those of the lowest frequencies, depend on the mesh.", "Tunnelling between branches is in the conductivity, and is left out of the shares of the heat and of the medians.", "The grains' walls are taken to scatter every phonon. The values by axis within one grain have the bulk crystal's tunnelling.", "An element's sites are numbered in the order in which the structure lists them.", "The heat capacity and the diffusivity too are the vibrations' alone.", "Wavevectors q are in the reciprocal axes of the conventional cell.", "The remaining notes are on the crystal's structure and ground state.", "A real form can lie above another if it is made at high pressure or temperature. DFT can also misrank two forms, as r²SCAN puts rutile above anatase, and hcp Co above bcc.", "r²SCAN+U can choose the wrong magnetic order, or give one to a crystal that really has none.", "A U can give moments to a compound with one d electron that really has none, as it does the metal SrVO₃, and VO₂, whose ions really pair."], "caution": "Some of these results are doubtful; see the notes after them.", "structure": {"cell": {"a": 5.109, "b": 9.061, "c": 5.32}, "sites": [["V", "8c", 0.1469, 0.129, 0.0916], ["O", "8c", 0.0299, 0.7267, 0.1196], ["O", "8c", 0.1925, 0.5071, 0.3641]], "relaxed_in": "r²SCAN+U (U = 1 eV on V)", "starting_structure": "a calculated one from the Materials Project"}, "values": {"conductivity_W_per_m_K": 6.2, "conductivity_by_axis_W_per_m_K": {"a": 6.3, "b": 5.8, "c": 6.7}, "isotopically_pure_conductivity_W_per_m_K": 6.3, "conductivity_in_100_nm_grains_W_per_m_K": 5.1, "conductivity_by_axis_within_one_100_nm_grain_W_per_m_K": {"a": 5.1, "b": 4.6, "c": 5.5}, "frequency_below_which_heat_is_carried_in_100_nm_grains_cm-1": {"50%": 123, "90%": 301}, "percent_of_heat_by_the_lowest_three_branches_in_100_nm_grains": 60, "lattice_thermal_diffusivity_mm2_per_s": 1.7, "isochoric_heat_capacity_MJ_per_m3_K": 3.7, "heat_carriers": {"median_free_path_nm": 14, "median_speed_km_per_s": 4.2, "median_lifetime_ps": 3.2, "percent_of_heat_capacity_that_carries_half_the_heat": 0.91}, "frequency_below_which_heat_is_carried_cm-1": {"50%": 103, "90%": 275}, "percent_of_heat_by_frequency_cm-1": {"0 to 50": 15, "50 to 100": 31, "100 to 150": 25, "150 to 200": 9, "200 to 250": 8, "250 to 300": 4, "300 to 350": 3, "over 350": 5}, "percent_of_heat_by_branch": {"1": 29, "2": 18, "3": 21, "4": 2, "5": 5, "6": 1, "7 to 72": 25}, "modes_that_carry_the_most_heat": [{"branch": 3, "at": "q = (0, 1/5, 0)", "equivalent_wavevectors": 2, "frequency_cm-1": 62, "speed_km_per_s": 8.3, "lifetime_ps": 14, "percent_of_heat": 3.7}, {"branch": 1, "at": "q = (0, 1/5, 1/7)", "equivalent_wavevectors": 4, "frequency_cm-1": 49, "speed_km_per_s": 4.2, "lifetime_ps": 23, "percent_of_heat": 3.3}, {"branch": 1, "at": "q = (1/7, 1/5, 0)", "equivalent_wavevectors": 4, "frequency_cm-1": 47, "speed_km_per_s": 4.0, "lifetime_ps": 24, "percent_of_heat": 3.1}, {"branch": 3, "at": "q = (1/7, 0, 0)", "equivalent_wavevectors": 2, "frequency_cm-1": 73, "speed_km_per_s": 7.6, "lifetime_ps": 8.8, "percent_of_heat": 2.7}, {"branch": 3, "at": "q = (0, 0, 1/7)", "equivalent_wavevectors": 2, "frequency_cm-1": 77, "speed_km_per_s": 8.4, "lifetime_ps": 7.6, "percent_of_heat": 2.7}, {"branch": 2, "at": "q = (1/7, 1/5, 1/7)", "equivalent_wavevectors": 8, "frequency_cm-1": 67, "speed_km_per_s": 4.4, "lifetime_ps": 7.6, "percent_of_heat": 2.2}, {"branch": 3, "at": "q = (1/7, 1/5, 0)", "equivalent_wavevectors": 4, "frequency_cm-1": 103, "speed_km_per_s": 8.2, "lifetime_ps": 3.9, "percent_of_heat": 2.2}, {"branch": 3, "at": "q = (1/7, 0, 1/7)", "equivalent_wavevectors": 4, "frequency_cm-1": 107, "speed_km_per_s": 7.8, "lifetime_ps": 3.7, "percent_of_heat": 1.9}], "heat_capacity_weighted_anharmonic_linewidth_percent_of_frequency": 3.2, "cubic_forces_at_classical_thermal_displacements_percent_of_harmonic": 20, "four_phonon_percent_of_heat_carrying_phonons_scattering": 6, "tunnelling_percent_of_conductivity": 15}, "ground_state": {"method": "r²SCAN+U", "program": "dft", "energy_above_hull_meV_per_atom": 6, "magnetic_order": "ferromagnetic"}, "notes_on_the_results": {"notes": ["These force constants put the top of the spectrum at 813 cm⁻¹, where frozen waves give 856, so the fit is doubtful.", "The force constants were fitted to the forces in 58 randomly displaced supercells, without the long-range forces of Born charges, which couldn't be calculated.", "The conductivity would be 5% higher without four-phonon scattering, and unchanged in the relaxation-time approximation.", "Our own correction for the longest sound waves, which phono3py's mesh samples poorly, gives 13% of the conductivity.", "Tunnelling isn't calculated again for the mean values without four-phonon scattering, with one isotope of each element and in grains, but is held at 0.93 W/(m K).", "By the fitted force constants, the lowest optical mode at Γ is 133 cm⁻¹, moving the atoms mostly along a, with 56% of its kinetic energy on V and 44% on O (25% on O1 and 19% on O2); and the lowest mode of the waves that double the cell, at q = (0, 1/2, 0), is 89 cm⁻¹, moving the atoms mostly along c, with 64% of its kinetic energy on V and 36% on O (25% on O2 and 12% on O1).", "A separate calculation of its harmonic spectrum, by frozen waves, found no imaginary mode at its own wavevectors.", "The remaining notes are on the crystal's structure and ground state.", "The crystal lies 6 meV per atom above another structure of this formula, one from our own calculations in space group P2_1/c.", "The gap depends on the magnetic order: on the k-points of the final runs in r²SCAN+U, an order with opposed spins at +15.6 meV per V has a gap about 0.6 eV wider than the given order's."]}, "run_times": {"this_property": ["Drawing of randomly displaced supercells: 3 s on 4 vCPUs (AMD EPYC).", "r²SCAN+U single point, 62 runs (spin-polarised): from 2.5 min (72 atoms, 36 k-points) to 13 min (120 atoms, 3×3×3 k-mesh) on 16 vCPUs (AMD EPYC), summing to 5.6 h.", "PBEsol+U single point, 4 runs (24 atoms, spin-polarised): from 10 s (24 k-points, light settings) to 14 s (36 k-points) on 4 vCPUs (AMD EPYC), summing to 48 s.", "PBEsol+U single point, 2 runs (24 atoms, spin-polarised): 17 s (192 k-points) and 17 s (150 k-points) on 16 vCPUs (AMD EPYC).", "PBEsol+U search for the lowest filling of the orbitals, 2 runs (24 atoms, 18 k-points, spin-polarised, light settings): 6 to 55 s each on 4 vCPUs (AMD EPYC).", "PBEsol+U relaxation (24 atoms, 72 k-points, spin-polarised, 8 steps): 27 s on 16 vCPUs (AMD EPYC).", "PBEsol+U single point with band energies, 2 runs (24 atoms, 150 k-points, spin-polarised): 12 s (bands at 4 k-points) and 33 s (bands at 120 k-points) on 16 vCPUs (AMD EPYC).", "phono3py and FourPhonon, phonon Boltzmann transport with three-phonon scattering and randomly sampled four-phonon processes, after a fit of force constants to given forces (24 atoms, 245 three-phonon q-points): 5.5 min on 16 vCPUs (AMD EPYC).", "Together these used 91 vCPU-hours."]}}